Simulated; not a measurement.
{"formula": "Na5YMo4O16", "space_group": "I4_1/a", "property": "band gap", "method": {"name": "HSE06, without phonons or spin–orbit coupling, but for the values that name the coupling", "program": "dft"}, "values": {"band_gap_eV": 5.38, "gap_type": "direct", "valence_top_at": "Γ", "conduction_bottom_at": "Γ", "least_direct_gap_eV": 5.38, "band_gap_with_spin_orbit_eV": 5.38}, "structure": {"origin_choice": 2, "cell": {"a": 11.382, "c": 11.332}, "sites": [["Na", "4a", 0, 0.25, 0.125], ["Na", "16f", 0.1207, 0.0458, 0.8435], ["Y", "4b", 0, 0.25, 0.625], ["Mo", "16f", 0.0935, 0.0681, 0.3626], ["O", "16f", 0.0303, 0.398, 0.275], ["O", "16f", 0.0611, 0.3628, 0.7892], ["O", "16f", 0.0827, 0.4295, 0.5613], ["O", "16f", 0.1803, 0.4656, 0.9805]], "relaxed_in": "r²SCAN", "starting_structure": "a measured one from the Crystallography Open Database"}, "ground_state": {"method": "r²SCAN", "program": "dft", "energy_above_hull_meV_per_atom": 0, "band_gap_eV": 4.29, "magnetic_order": "none"}, "notes_on_the_results": {"notes": ["Spin–orbit coupling doesn't change the gap in r²SCAN on this structure, and so is taken not to change HSE06's."], "on_the_method": {"known_error": "In our tests on 35 oxides of early transition metals to which it gave over 4 eV, HSE06's gap was always wider than the measured one, mostly an edge of absorption, by 1.0 eV on average."}}, "run_times": {"this_property": ["HSE06 single point with band energies (52 atoms, 2×2×2 k-mesh, bands at 1 k-point): 26 s on 16 vCPUs (AMD EPYC).", "r²SCAN+SOC single point with band energies (52 atoms, 16 k-points, with a search for the band edges over many further k-points): 39 s on 16 vCPUs (AMD EPYC).", "Together these used 17 vCPU-minutes.", "Of these, the runs added for a study of the band edges with spin–orbit coupling (methods run: r²SCAN+SOC) used 10 vCPU-minutes.", "A calculation may also rest on runs that weren't added for it."]}}